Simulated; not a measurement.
{"formula": "K2Mg(H2P2O7)2·2H2O", "space_group": "P-1", "property": "Seebeck coefficient against doping and temperature", "of": {"carriers": "electrons"}, "method": {"name": "Boltzmann equation at a constant relaxation time, on HSE06's bands with spin–orbit coupling, as our own script fitted them to its levels and r²SCAN's", "program": "The DFT code and BoltzTraP2 26.3.1", "known_error": "In our only tests with gaps over 1 eV in r²SCAN, on three oxides and TiCoSb, whose gaps reach 2.2 eV, it fell short of all 14 measured coefficients, typically by a third."}, "notes": ["BoltzTraP2 interpolated the bands from 175 k-points that symmetry leaves distinct, and misses further points near the edges by about 1 meV.", "Each mass is that of one parabolic band with as many electrons and the same conductivity or Seebeck coefficient.", "The values without an axis are for grains of all orientations side by side. In so low a symmetry the axes are the conductivity's principal ones, which are found anew at each doping and temperature.", "While one sign of carrier conducts, the coefficient depends on how the relaxation time changes with energy, and not on its length. The second set of values has scattering in proportion to the density of states, which in doped crystals missed measurements by more, nearly always falling short, and sometimes had the wrong sign.", "The highest power factor is sought among the dopings of 10¹⁷ to 10²¹ per cm³ that give the coefficient the carriers' own sign, and leave the Fermi level within 0.5 eV of the gap.", "Doping only moves the Fermi level in the static crystal's bands, which is crude at 10²¹ per cm³. Phonon drag and polarons are left out, and whether the crystal can be so doped or so heated isn't calculated.", "The remaining notes are on the crystal's structure and ground state.", "The gap in r²SCAN is typically 20 to 30% too narrow, by our tests."], "caution": "Some of these results are doubtful; see the notes after them.", "values": {"net_doping_per_cm3": [1e+18, 1e+19, 1e+20, 1e+21], "seebeck_coefficient_microvolt_per_K": {"300 K": [-410, -219, -72, null], "600 K": [-500, -304, -128, null], "900 K": [-553, -356, -171, null]}, "seebeck_coefficient_with_scattering_by_density_of_states_microvolt_per_K": {"300 K": [-362, -176, -48, null], "600 K": [-453, -259, -93, null], "900 K": [-505, -309, -130, null]}, "seebeck_coefficient_by_axis_microvolt_per_K": {"best conducting": {"300 K": [-410, -219, -72, null], "600 K": [-500, -304, -128, null], "900 K": [-553, -356, -171, null]}, "second": {"300 K": [-410, -219, -71, null], "600 K": [-500, -304, -128, null], "900 K": [-553, -356, -171, null]}, "third": {"300 K": [-411, -219, -71, null], "600 K": [-500, -304, -128, null], "900 K": [-553, -356, -171, null]}}, "conductivity_over_relaxation_time_1e18_per_ohm_m_s": {"300 K": [0.053, 0.53, 5.2, null], "600 K": [0.052, 0.52, 5.1, null], "900 K": [0.051, 0.51, 5.0, null]}, "conductivity_over_relaxation_time_by_axis_1e18_per_ohm_m_s": {"best conducting": {"300 K": [0.055, 0.55, 5.4, null], "600 K": [0.054, 0.54, 5.3, null], "900 K": [0.053, 0.53, 5.2, null]}, "second": {"300 K": [0.053, 0.53, 5.1, null], "600 K": [0.052, 0.52, 5.1, null], "900 K": [0.051, 0.51, 5.0, null]}, "third": {"300 K": [0.051, 0.51, 5.0, null], "600 K": [0.05, 0.5, 4.9, null], "900 K": [0.049, 0.49, 4.9, null]}}, "fermi_level_above_the_conduction_band_bottom_eV": {"300 K": [-0.06, 0.01, 0.14, null], "600 K": [-0.17, -0.04, 0.13, null], "900 K": [-0.3, -0.12, 0.1, null]}, "conductivity_mass_in_electron_masses": {"300 K": [0.53, 0.53, 0.54, null], "600 K": [0.54, 0.54, 0.55, null], "900 K": [0.55, 0.55, 0.56, null]}, "seebeck_mass_in_electron_masses": {"300 K": [0.52, 0.52, 0.53, null], "600 K": [0.53, 0.53, 0.53, null], "900 K": [0.53, 0.53, 0.53, null]}, "highest_power_factor_over_relaxation_time_1e10_W_per_m_K2_s": {"300 K": 3.0, "600 K": 8.4, "900 K": 15}, "doping_at_that_power_factor_per_cm3": {"300 K": 3e+19, "600 K": 1e+20, "900 K": 2e+20}, "seebeck_coefficient_at_that_power_factor_microvolt_per_K": {"300 K": -130, "600 K": -131, "900 K": -132}, "gap_of_these_bands_eV": 7.36}, "structure": {"cell": {"a": 6.829, "b": 7.374, "c": 7.58, "alpha": 80.6, "beta": 72.13, "gamma": 82.76}, "sites": [["K", "2i", 0.3832, 0.7593, 0.2063], ["Mg", "1a", 0, 0, 0], ["H", "2i", 0.118, 0.3119, 0.782], ["H", "2i", 0.1298, 0.1748, 0.6406], ["H", "2i", 0.2552, 0.4499, 0.0288], ["H", "2i", 0.4463, 0.2259, 0.4248], ["P", "2i", 0.1772, 0.2237, 0.2532], ["P", "2i", 0.2514, 0.6845, 0.7413], ["O", "2i", 0.056, 0.2047, 0.7668], ["O", "2i", 0.0642, 0.7269, 0.6483], ["O", "2i", 0.2005, 0.1032, 0.1053], ["O", "2i", 0.2372, 0.8215, 0.8712], ["O", "2i", 0.2477, 0.4852, 0.83], ["O", "2i", 0.2644, 0.1432, 0.4108], ["O", "2i", 0.2707, 0.4125, 0.1609], ["O", "2i", 0.4365, 0.7101, 0.5601]], "relaxed_in": "r²SCAN", "starting_structure": "a measured one from the Crystallography Open Database"}, "ground_state": {"method": "r²SCAN", "program": "dft", "energy_above_hull_meV_per_atom": 0, "magnetic_order": "none"}, "notes_on_the_results": {"notes": ["The bands are r²SCAN's, corrected by a fit to HSE06's own levels at 37 k-points. Near the edges the fit misses a point that is left out of it by about 2 meV, on average.", "The bands have a gap of 7.36 eV, against a gap of 6.21 eV in r²SCAN with spin–orbit coupling.", "Within 0.3 eV of their bottom, the conduction bands have minima at Γ (one valley).", "A null Seebeck coefficient at one doping is where the Fermi level would lie over 0.5 eV beyond the gap, which wasn't calculated."]}, "run_times": {"this_property": ["r²SCAN+SOC single point with band energies, 6 runs (31 atoms, 36 k-points): from 20 s (bands at 4 k-points) to 55 s (bands at 53 k-points) on 16 vCPUs (AMD EPYC), summing to 3.9 min.", "Gaussian-process model of a hybrid's correction to the bands, 3 runs: 1 to 3 s each on 4 vCPUs, summing to 6 s.", "HSE06+SOC single point with band energies, 2 runs (31 atoms, 12 k-points, light settings): 72 s (bands at 12 k-points) and 95 s (bands at 18 k-points) on 32 vCPUs (AMD EPYC).", "BoltzTraP2, band interpolation and Boltzmann transport (31 atoms, 15 bands, 175 irreducible k-points): 10 s on 4 vCPUs (AMD EPYC).", "BoltzTraP2, band interpolation and search for valleys (31 atoms, 15 bands, 175 irreducible k-points): 4 s on 4 vCPUs (AMD EPYC).", "Together these used 2.6 vCPU-hours."]}}